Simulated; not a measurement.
{"formula": "Er2Ni21B6", "space_group": "Fm-3m", "property": "magnetic ground state among collinear orders", "method": {"name": "r²SCAN", "program": "our DFT code", "known_error": "On metals of V to Ni other than oxides and halides in our tests, it told rightly whether a magnet has a net moment or is an antiferromagnet in 82 of 96, made strong magnets' net moments 14% too large on average, and gave moments to 13 of 22 that have no magnetic order. Its competing phases and elements may have used any of our builds. Put on one zero, their energies agreed within 0.13 meV per atom in nine of ten, but about one magnetic run in fifty ended in another state."}, "notes": ["The moments are spins alone, and a site's is that within a sphere whose radius is about 0.4 of its atom's shortest bond.", "A label such as Ni1 counts that element's sites, in the structure's order.", "Moments that are too large can reverse the polarisation's sign, as they do in iron.", "Er is calculated as trivalent, with its 4f electrons held in the core, so their moment and levels are left out. Its PAW file is pslibrary's, regenerated with an added f projector that was set by agreement with VASP.", "In our tests r²SCAN made most magnetic metals' net moments too large, a few by over half. A weak moment can be several times too large, and even a large one may not be real."], "caution": "Some of these results are doubtful; see the notes after them.", "structure": {"cell": {"a": 10.551}, "sites": [["Er", "8c", 0.25, 0.25, 0.25], ["Ni", "4a", 0, 0, 0], ["Ni", "32f", 0.3874, 0.3874, 0.3874], ["Ni", "48h", 0, 0.1684, 0.1684], ["B", "24e", 0.2704, 0, 0]], "relaxed_in": "r²SCAN", "starting_structure": "a calculated one from the Materials Project"}, "values": {"magnetic_order_without_4f_moments": "ferromagnetic", "kind_of_order_is_decided_in_this_method": true, "net_moment_without_4f_moments_μB_per_formula_unit": 1.0, "magnetisation_without_4f_moments_T": 0.04, "site_moments_without_4f_moments_μB": {"Ni1": 0.41, "Ni3": 0.06}, "spin_polarisation_at_fermi_level_percent_without_4f_moments": -12, "list_of_orders": [{"order": "parallel spins", "energy_meV_per_magnetic_atom": 0}, {"order": "spins opposed in half of the Ni1–Ni1 pairs at 7.46 Å (0.3 μB on Ni)", "energy_meV_per_magnetic_atom": 6.7}, {"order": "no moments", "energy_meV_per_magnetic_atom": 13.4}]}, "ground_state": {"method": "r²SCAN", "program": "our DFT code", "energy_above_hull_meV_per_atom": 0}, "notes_on_the_results": {"notes": ["By their coarse meshes of k-points, the list's energies can be several meV off.", "The polarisation is averaged over about 0.1 eV, and is negative since it favours the minority spin.", "DFT often gives a metal weak moments, outside its 4f shells, that the real one lacks, so this one's may not be real. In the real crystal, ordered 4f spins can induce such weak moments, and set their order.", "This is the lowest state found from four collinear starts. The list's distances and energies, per magnetic atom, are from rougher runs with fewer k-points, on the structure relaxed from parallel spins. With the full k-points, and relaxed only where that promised a gain, the best other state lies 4.8 meV per magnetic atom higher. The atoms that count as magnetic here are 5% of the Ni."]}}